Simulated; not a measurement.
{"formula": "YAgGa5", "space_group": "P4/mmm", "property": "plasma frequency and Fermi velocity", "method": {"name": "r²SCAN", "program": "The DFT code and BoltzTraP2 26.3.1", "known_error": "In our tests on 28 metals, its plasma frequencies missed the measured ones by 13% in the median and were mostly too high, most of all in the magnets Fe and FeSn, at 1.7 and 2.6 times the measured."}, "notes": ["BoltzTraP2 interpolated the bands from 2400 irreducible k-points. The sums over the Fermi surface are at 300 K, without spin–orbit coupling. The plasma frequency is Drude's, unscreened. All electrons are taken to have one mean free path λ, which isn't calculated. Correlations that make electrons heavier are left out."], "structure": {"cell": {"a": 4.45, "c": 6.844}, "sites": [["Y", "1a", 0, 0, 0], ["Ag", "1b", 0, 0, 0.5], ["Ga", "1c", 0.5, 0.5, 0], ["Ga", "4i", 0, 0.5, 0.2912]], "relaxed_in": "r²SCAN", "starting_structure": "a calculated one from the Alexandria database"}, "values": {"plasma_frequency_eV": 6.35, "rms_fermi_velocity_1e5_m_per_s": 9.17, "resistivity_times_mean_free_path_1e-16_ohm_m2": 12.0, "lowest_plasma_frequency_eV": 5.16, "highest_plasma_frequency_eV": 6.87, "resistivity_times_mean_free_path_along_best_axis_1e-16_ohm_m2": 10.5, "resistivity_times_mean_free_path_along_worst_axis_1e-16_ohm_m2": 16.5}, "ground_state": {"method": "r²SCAN", "program": "dft", "energy_above_hull_meV_per_atom": 102, "magnetic_order": "none"}, "notes_on_the_results": {"notes": ["The plasma frequency is 6.87 eV in the ab plane and 5.16 along c, with a root mean square of 6.35. On their own k-mesh, these sums have 0.36 states per eV and atom at the Fermi level.", "The resistivity times λ is 10.5 × 10⁻¹⁶ Ω m² in the ab plane and 16.5 along c, with a harmonic mean of 12.0."]}, "run_times": {"this_property": ["r²SCAN single point with band energies, 2 runs (7 atoms, 384 k-points): 8 s (bands at 72 k-points) and 9 s (bands at 160 k-points) on 4 vCPUs (AMD EPYC).", "r²SCAN single point with band energies, 7 runs (7 atoms, 384 k-points): from 7 s (bands at 320 k-points) to 22 s (bands at 2,400 k-points) on 16 vCPUs, summing to 80 s.", "BoltzTraP2, band interpolation and Boltzmann transport, 5 runs (7 atoms, 4 bands): from 10 s (72 irreducible k-points) to 43 s (2,400 irreducible k-points) on 4 vCPUs (Intel Xeon), summing to 90 s.", "Together these used 28 vCPU-minutes."]}}